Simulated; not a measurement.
{"formula": "Ag2BrF2", "space_group": "Immm", "property": "relaxed structure and formation energy", "method": {"name": "r²SCAN", "program": "dft", "known_error": "On oxides and halides in our tests, it missed measured formation enthalpies by 0.07 eV per atom and volumes by 1% on average. Its competing phases and elements may have used any of our builds. Put on one zero, their energies agreed within 0.13 meV per atom in nine of ten, but about one magnetic run in fifty ended in another state."}, "notes": ["A learned potential took the relaxation's first steps, and DFT finished it. No distortion of lower symmetry was looked for, except any that an order of spins or orbitals brings, so the crystal may be unstable against one.", "The hull is built from a list of measured and predicted phases of these elements, in the same method. Most of those were relaxed by a learned potential and then loosely by DFT, which in a few left the potential's cell as it was.", "In our tests the cohesive energies of 22 transition metals missed by 0.4 eV per atom on average, and a compound carries its elements' errors in proportion.", "The states at the Fermi level are averaged over about 0.1 eV.", "The formation energy is relative to fcc Ag, solid Br₂ and F₂ molecules."], "caution": "Some of these results are doubtful; see the notes after them.", "values": {"formation_energy_eV_per_atom": -0.983, "energy_above_hull_meV_per_atom": 4, "cohesive_energy_eV_per_atom": 2.75, "band_gap_eV": 0.0, "states_at_fermi_level_per_eV_per_atom": 0.49, "unenhanced_sommerfeld_coefficient_mJ_per_K2_per_mol_of_atoms": 1.16, "density_g_per_cm3": 5.54, "volume_Å3_per_atom": 20.0, "magnetic_order": "none", "dimensions_of_bonding": 3, "is_polar": false, "nearest_neighbours_Å": {"Ag–F": 2.27, "Ag–Br": 2.64}, "neighbours": {"Ag": "4 F (2 at 2.27 and 2 at 2.43 Å) and 2 Br at 2.64 Å", "Br": "4 Ag at 2.64 Å", "F": "4 Ag (2 at 2.27 and 2 at 2.43 Å)"}, "shortest_distances_of_other_pairs_Å": {"Ag–Ag": 3.63}, "lowest_mixture_of_other_formulas": [{"formula": "Ag3Br2F2", "space_group": "C2/m", "share_of_atoms": 0.7, "formation_energy_eV_per_atom": -0.841, "structure_is_from": "OQMD"}, {"formula": "AgF2", "space_group": "Pbca", "share_of_atoms": 0.3, "formation_energy_eV_per_atom": -1.328, "structure_is_from": "the Materials Project"}], "energy_above_that_mixture_meV_per_atom": 4}, "structure": {"cell": {"a": 3.627, "b": 4.589, "c": 12.018}, "sites": [["Ag", "4i", 0, 0, 0.1599], ["Br", "2b", 0, 0.5, 0.5], ["F", "4j", 0.5, 0, 0.2735]], "relaxed_in": "r²SCAN", "before_relaxation": {"source": "a guess, made by putting other elements into another crystal's structure, and relaxing or resizing it with learned potentials", "space_group": "Immm", "cell": {"a": 3.646, "b": 4.599, "c": 11.786}, "sites": [["Ag", "4i", 0, 0, 0.1621], ["Br", "2b", 0, 0.5, 0.5], ["F", "4j", 0.5, 0, 0.2781]]}}, "notes_on_the_results": {"notes": ["Through its 2 Br and 4 F, Ag shares edges with 7 Ag, and corners with 4 Ag (Ag–F/Br–Ag 142 to 180°).", "Learned potentials relaxed some other structures of this formula and put them higher, and DFT didn't calculate them, so one may still be lower. The nearest is in space group C2/m, and is estimated to lie about 40 meV per atom higher.", "The relaxed crystal is itself among the listed phases, one built by analogy with a form of Ag₂BrCl₂.", "No lower state came from starting with parallel or opposed spins.", "By the formula's charges, there are holes on its Ag or its anions, which r²SCAN may spread too far. So the real crystal may have moments or a gap, as most other salts with such holes do in our calculations."]}, "run_times": {"relaxation_and_ground_state": ["The learned potential PET-MAD, first guess at the structure, which DFT may not use (5 atoms): 12 s on 4 vCPUs (Intel Xeon).", "r²SCAN single point, 19 runs: from 7 s (5 atoms, 256 k-points, light settings) to 44 s (10 atoms, 120 k-points, spin-polarised, light settings) on 4 vCPUs (Intel Xeon), summing to 5.1 min.", "r²SCAN relaxation (5 atoms, 384 k-points, 7 steps): 21 s on 4 vCPUs (Intel Xeon).", "r²SCAN relaxation (5 atoms, 972 k-points, 5 steps): 15 s on 16 vCPUs (Intel Xeon).", "r²SCAN single point with band energies (5 atoms, 480 k-points, bands at 371 k-points): 16 s on 4 vCPUs (Intel Xeon).", "Together these used 28 vCPU-minutes."]}}